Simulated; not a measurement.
{"formula": "(H3O)Al(H5O2)F5·2H2O", "space_group": "Pc", "property": "spontaneous polarisation and its reversal", "method": {"name": "r²SCAN+rVV10, by the Berry phase along a path from a relaxed non-polar structure, at 0 K", "program": "The DFT code, with our own scripts for that structure, the path, the branch and the barrier", "known_error": "In our only test against measurement of a route that moves protons, the tilting of thiourea's molecules, the polarisation was 1.9 times the measured one, and in ice a route that passes them between molecules gave one opposite to the molecules' own dipoles."}, "notes": ["The polarisation is the change from the reference, a non-polar structure halfway to the reversed crystal, on the one branch that the Berry phase follows over 5 points of a path from there to the crystal, which are interpolated and not relaxed. It is the charge that this route carries, and one that moves other atoms, or turns whole molecules, can give another size or the opposite sign.", "Protons move on this route. One that turns whole molecules or groups right over isn't tried, and may be far easier, with a polarisation of another size or the opposite sign.", "The components add as vectors along the cell's oblique axes, and so aren't projections.", "The reference was relaxed with its symmetry held, and is given with its own axes, origin and order of sites.", "The shifts of the crystal's sites run from the reference to the crystal, and are measured from the mean of the F atoms.", "References were sought only in the crystal's primitive cell. An antipolar order that needs a larger cell wasn't tried, and could lie far lower, even below the crystal.", "The remaining notes are on the crystal's structure and ground state.", "The gap in r²SCAN+rVV10 is typically 20 to 30% too narrow, by our tests."], "caution": "Some of these results are doubtful; see the notes after them.", "values": {"spontaneous_polarisation_μC_per_cm2": 3.8, "switching_barrier_upper_bound_meV_per_atom": 0.3, "polar_well_depth_upper_bound_meV_per_atom": 0.3, "ideal_switching_field_upper_bound_MV_per_cm": null, "its_components_along_the_axes_μC_per_cm2": {"a": 1.6, "c": 4.0}, "quanta_between_branches_μC_per_cm2": {"a": 34.4, "c": 59.6}, "shifts_along_the_polarisation_Å": {"Al": 0.01, "O1": 0.01, "O2": 0.05, "O3": -0.04, "O4": 0.07, "O5": 0.02, "H1": 0.0, "H2": 0.0, "H3": 0.03, "H4": -0.01, "H5": 0.05, "H6": 0.17, "H7": 0.07, "H8": -0.01, "H9": 0.05, "H10": 0.01, "H11": 0.0, "H12": 0.02, "F1": 0.0, "F2": -0.01, "F3": 0.0, "F4": 0.01, "F5": 0.0}, "reference_band_gap_eV": 7.07, "reference_energy_above_the_crystal_meV_per_atom": 0.3, "reference_structure": {"space_group": "P2/c", "cell": {"a": 7.809, "b": 3.637, "c": 13.485, "beta": 108.71}, "sites": [["Al", "2e", 0, 0.4826, 0.25], ["O", "2f", 0.5, 0.8551, 0.25], ["O", "4g", 0.152, 0.1123, 0.035], ["O", "4g", 0.4662, 0.1835, 0.4216], ["H", "2a", 0, 0, 0], ["H", "2d", 0.5, 0, 0], ["H", "4g", 0.1674, 0.2571, 0.0999], ["H", "4g", 0.167, 0.2816, 0.981], ["H", "4g", 0.3418, 0.2846, 0.4021], ["H", "4g", 0.3927, 0.3038, 0.7301], ["H", "4g", 0.4811, 0.0528, 0.3601], ["F", "2e", 0, 0.9804, 0.25], ["F", "4g", 0.1536, 0.4755, 0.3817], ["F", "4g", 0.1908, 0.4778, 0.2024]]}}, "structure": {"cell": {"a": 7.798, "b": 3.635, "c": 13.51, "beta": 108.46}, "sites": [["Al", "2a", -0.0009, 0.017, 0.0008], ["O", "2a", 0.1544, 0.3878, 0.7855], ["O", "2a", 0.4704, 0.3087, 0.1751], ["O", "2a", 0.5001, 0.3542, 0.4966], ["O", "2a", 0.5375, 0.3173, 0.8339], ["O", "2a", 0.8506, 0.3864, 0.216], ["H", "2a", 0.1671, 0.2188, 0.7307], ["H", "2a", 0.1678, 0.2412, 0.8497], ["H", "2a", 0.3463, 0.2109, 0.1543], ["H", "2a", 0.3911, 0.2003, 0.4792], ["H", "2a", 0.4849, 0.4365, 0.1142], ["H", "2a", 0.5065, 0.4831, 0.7632], ["H", "2a", 0.5217, 0.4548, 0.8956], ["H", "2a", 0.606, 0.1915, 0.519], ["H", "2a", 0.6623, 0.2133, 0.8515], ["H", "2a", 0.8336, 0.2431, 0.1509], ["H", "2a", 0.8326, 0.2178, 0.2692], ["H", "2a", 1.003, 0.4964, 0.251], ["F", "2a", 0.1501, 0.0231, 0.1316], ["F", "2a", 0.1887, 0.0199, 0.952], ["F", "2a", 0.8067, 0.0243, 0.0477], ["F", "2a", 0.8437, 0.0244, 0.8693], ["F", "2a", 0.9975, 0.4809, 0.4997]], "relaxed_in": "r²SCAN+rVV10", "starting_structure": "a calculated one from the Materials Project"}, "ground_state": {"method": "r²SCAN+rVV10", "program": "dft", "energy_above_hull_meV_per_atom": 0, "magnetic_order": "none"}, "notes_on_the_results": {"notes": ["The energy hardly changes along the path, so the calculation can't tell whether the crystal is polar at all.", "No switching field is given, since the path doesn't rise clearly above the crystal.", "The path has a gap at every point that was calculated."]}, "run_times": {"this_property": ["r²SCAN+rVV10 relaxation, 2 runs (46 atoms): 13 s (24 k-points, 8 steps) and 13 s (120 k-points, 2 steps) on 16 vCPUs (AMD EPYC).", "r²SCAN+rVV10 single point with band energies, 2 runs (46 atoms, 24 k-points): 7 s (bands at 10 k-points) and 12 s (bands at 69 k-points) on 16 vCPUs (AMD EPYC).", "r²SCAN+rVV10 single point with Berry-phase polarisation, 5 runs (46 atoms, 56 k-points): 32 to 50 s each on 16 vCPUs (AMD EPYC), summing to 3.3 min.", "Together these used 65 vCPU-minutes."]}}